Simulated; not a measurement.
{"formula": "BaMnRuO6", "space_group": "P312", "property": "magnetic ground state among collinear orders", "method": {"name": "r²SCAN+U (U = 1.7 eV on Mn)", "program": "dft", "known_error": "On oxides and halides with a U in our tests, it told rightly whether a magnet has a net moment or is an antiferromagnet in 158 of 184, missed measured ordered moments by 0.3 μB on average, and gave an order to 10 of 11 that really have none. Its competing phases and elements may have used any of our builds. Put on one zero, their energies agreed within 0.13 meV per atom in nine of ten, but about one magnetic run in fifty ended in another state."}, "notes": ["The moments are spins alone, and a site's is that within a sphere whose radius is about 0.4 of its atom's shortest bond. That holds only a third to three quarters of a 4d or 5d ion's spin."], "caution": "Some of these results are doubtful; see the notes after them.", "values": {"magnetic_order": "ferrimagnetic", "kind_of_order_is_decided_in_this_method": false, "net_moment_μB_per_formula_unit": 1.0, "magnetisation_T": 0.091, "site_moments_μB": {"Mn": 2.52, "Ru": -0.96, "O": [-0.04, -0.08, -0.12]}, "list_of_orders": [{"order": "the ground state's order (spins opposed in all of the Mn–Ru pairs at 2.93 Å, all at 2.97 Å and none of the Mn–Mn pairs at 5.70 Å)", "energy_meV_per_magnetic_atom": -83}, {"order": "spins opposed in all of the Mn–Ru pairs at 2.93 Å, all at 2.97 Å and all of the Mn–Mn pairs at 5.70 Å", "energy_meV_per_magnetic_atom": -83}, {"order": "spins opposed in all of the Mn–Ru pairs at 2.93 Å, none at 2.97 Å and all of the Mn–Mn pairs at 5.70 Å", "energy_meV_per_magnetic_atom": -43}, {"order": "parallel spins", "energy_meV_per_magnetic_atom": 0}]}, "structure": {"cell": {"a": 5.099, "c": 5.702}, "sites": [["Ba", "1a", 0, 0, 0], ["Mn", "1d", "1/3", "2/3", 0.5], ["Ru", "1f", "2/3", "1/3", 0.5], ["O", "6l", 0.0029, 0.3945, 0.6874]], "relaxed_in": "r²SCAN+U (U = 1.7 eV on Mn)", "starting_structure": "a calculated one from the Alexandria database"}, "ground_state": {"method": "r²SCAN+U", "program": "dft", "energy_above_hull_meV_per_atom": 14}, "notes_on_the_results": {"notes": ["By their coarse meshes of k-points, the list's energies can be several meV off.", "The magnetic order is undecided, since the lowest states are too close to rank with confidence. One of them has opposed spins and no net moment, and the values are for another. Spins are opposed in all of the Mn–Ru pairs at 2.94 Å.", "This is the lowest state found from 25 collinear starts. The list's distances and energies, per Mn or Ru atom, are from rougher runs with fewer k-points, on one structure close to the final one. With the two compared states relaxed and with the full k-points, this state lies 74 meV per Mn or Ru atom below parallel spins. The list leaves out further states, from −41 up.", "Parallel spins weren't found with it split alike, so the difference between the two isn't a coupling of spins alone.", "A distortion to a lower symmetry strains the crystal by up to 1.8% and shifts atoms by up to 0.05 Å, which is averaged out in the structure that is given. Before that averaging, Ru has 6 O (2 at 1.87, 2 at 1.92 and 2 at 1.93 Å); Mn has 6 O (4 at 1.88 and 2 at 1.91 Å).", "The electrons with a U may settle in several states, and this is the lowest that a search found in this cell.", "The crystal has moments on Ru, which has no U, and in our tests on such compounds so narrow a gap in r²SCAN+U was typically a seventh of HSE06's.", "The ground state leaves out spin–orbit coupling, which is strong on Ru, and can change or remove the moments, and with them the order and any gap."]}}